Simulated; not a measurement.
{"formula": "AuInS2", "space_group": "Ibam", "property": "band gap", "method": {"name": "HSE06, without phonons or spin–orbit coupling, but for the values that name the coupling", "program": "dft", "known_error": "In our tests on 150 semiconductors to which it gave 1 to 4 eV, HSE06 missed the measured gap by 0.3 eV on average, and was up to about 1 eV too narrow in ionic ones."}, "notes": ["HSE06's band edges were sought on its k-mesh, at points where the ground state's bands lie at or near their edges, and where its own levels pointed to a narrower gap. So a place that symmetry doesn't fix is usually taken from those bands, and is only rough.", "The change that spin–orbit coupling makes to the gap is from HSE06 made self-consistent with it.", "In our tests on 16 gaps under 4 eV, HSE06 with the coupling was 0.2 eV narrower than measured on average, and it can be 1 eV narrower in an ionic crystal.", "Coordinates of k are in the reciprocal axes of the conventional cell."], "structure": {"cell": {"a": 6.471, "b": 8.847, "c": 6.653}, "sites": [["Au", "4c", 0, 0, 0], ["In", "4b", 0.5, 0, 0.25], ["S", "8j", 0.2056, 0.351, 0]], "relaxed_in": "r²SCAN+rVV10", "starting_structure": "a calculated one from the Alexandria database"}, "values": {"band_gap_eV": 2.31, "gap_type": "indirect", "valence_top_at": "zone-boundary point k = (0, 1, 0)", "conduction_bottom_at": "near k = (0, 0.19, 0)", "least_direct_gap_eV": 2.54, "least_direct_gap_at": "zone-boundary point k = (0, 1, 0)", "band_gap_with_spin_orbit_eV": 2.22, "least_direct_gap_with_spin_orbit_eV": 2.41}, "ground_state": {"method": "r²SCAN+rVV10", "program": "dft", "energy_above_hull_meV_per_atom": 29, "band_gap_eV": 1.79, "band_gap_with_spin_orbit_eV": 1.7, "magnetic_order": "none"}, "notes_on_the_results": {"notes": ["The remaining notes are on the crystal's structure and ground state.", "The crystal lies 29 meV per atom above another structure of this formula, one from OQMD in space group R-3m."]}, "run_times": {"this_property": ["HSE06 single point with band energies, 2 runs (8 atoms, bands at 2 k-points): 8 s (3×3×3 k-mesh) and 13 s (48 k-points) on 16 vCPUs (AMD EPYC).", "HSE06+SOC single point with band energies (8 atoms, 3×3×3 k-mesh, bands at 2 k-points): 47 s on 16 vCPUs (AMD EPYC).", "Together these used 18 vCPU-minutes."]}}